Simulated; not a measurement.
{"material": "amorphous Zr₅₇Hf₄₃ oxide", "nominal_atomic_percent": {"Hf": 14.33, "O": 66.67, "Zr": 19.0}, "how_its_cells_were_made": "The learned potential PET-MAD-S 1.6 cooled 6 melts of about 100 atoms (starting temperature 4000 to 4500 K) at 95 to 270 K/ps, with its pressure corrected to DFT's, to 45% of their starting temperature, and then to 300 K in a few ps. VASP, in r²SCAN+rVV10 without spin, then relaxed each glass's atoms and volume at 0 K. Springs kept the hot anions from pairing. So fast a quench leaves more disorder than a real glass has, and the composition may really crystallise or unmix.", "cell": "Number 5 of 6. One cell's values scatter about the glass's.", "atoms_in_the_cell": {"Hf": 14, "O": 66, "Zr": 19}, "structure": {"method": "A learned potential's quench, last relaxed in r²SCAN+rVV10 by our DFT code.", "cubic_cell_side_angstrom": 10.699, "positions_angstrom": {"Hf": [[8.95, 6.6, 9.28], [2.86, 4.04, 0.47], [8.95, 4.46, 3.33], [9.14, 10.01, 4.17], [1.35, 9.95, 6.28], [10.36, 1.82, 5.4], [9.44, 5.06, 6.61], [7.9, 1.68, 2.14], [4.53, 4.91, 5.61], [6.46, 1.43, 5.22], [4.54, 0.76, 0.53], [8.71, 8.79, 6.91], [9.18, 7.43, 1.76], [1.86, 9.66, 1.35]], "O": [[2.95, 10.49, 5.09], [1.85, 2.43, 10.56], [6.8, 3.11, 9.27], [7.94, 8.35, 5.1], [8.28, 6.68, 7.25], [7.4, 0.3, 3.62], [10.21, 2.17, 9.68], [9.71, 8.56, 8.68], [7.9, 5.95, 2.43], [10.25, 3.81, 4.75], [8.16, 0.31, 9.15], [4.94, 8.03, 3.53], [10.66, 6.05, 8.17], [5.22, 3.0, 5.81], [10.04, 8.41, 3.31], [9.3, 3.18, 1.73], [4.39, 3.91, 9.77], [2.89, 4.84, 6.63], [2.04, 5.19, 9.62], [2.18, 10.13, 8.11], [9.0, 2.89, 6.64], [2.66, 6.06, 4.1], [8.18, 5.47, 4.99], [3.49, 3.6, 3.93], [8.39, 8.22, 0.12], [2.08, 8.29, 3.02], [5.59, 4.85, 7.4], [5.39, 6.99, 5.86], [9.96, 6.1, 0.28], [7.39, 8.47, 2.63], [2.36, 8.03, 6.12], [1.7, 7.79, 9.05], [8.85, 4.54, 8.57], [6.92, 6.14, 9.68], [9.21, 0.47, 1.23], [6.99, 8.65, 7.97], [0.58, 0.04, 10.56], [5.24, 9.51, 10.13], [3.04, 2.19, 7.97], [3.87, 10.32, 2.23], [4.62, 9.48, 7.48], [5.51, 5.34, 3.83], [6.63, 3.19, 1.31], [5.64, 10.18, 5.04], [9.43, 1.44, 3.67], [1.35, 3.35, 2.21], [10.57, 5.84, 3.18], [2.1, 5.68, 1.51], [0.41, 0.95, 7.16], [7.26, 3.0, 3.79], [4.64, 5.08, 1.39], [2.91, 10.54, 10.49], [0.31, 10.66, 4.7], [0.23, 8.45, 0.87], [4.09, 7.02, 8.45], [5.05, 1.27, 9.41], [6.36, 1.3, 7.23], [0.58, 5.83, 5.8], [8.64, 0.01, 6.03], [10.53, 8.54, 5.93], [3.01, 7.96, 0.62], [5.06, 1.5, 3.68], [1.46, 0.7, 2.31], [6.36, 0.44, 1.34], [1.57, 2.34, 4.84], [3.93, 2.43, 1.56]], "Zr": [[1.56, 1.23, 8.89], [8.6, 2.51, 8.59], [2.93, 1.39, 3.62], [5.3, 3.52, 2.88], [3.52, 6.87, 2.42], [1.23, 6.72, 10.68], [1.49, 4.3, 3.97], [4.27, 8.85, 5.63], [4.93, 2.8, 7.99], [5.97, 6.78, 7.9], [0.8, 7.35, 4.4], [6.22, 10.43, 8.63], [6.1, 4.49, 10.55], [6.9, 6.95, 4.07], [5.83, 9.88, 2.92], [1.88, 6.26, 7.62], [9.46, 9.88, 10.27], [3.46, 8.89, 9.2], [0.21, 1.94, 1.07]]}}, "density": {"method": "The volume that VASP's r²SCAN+rVV10 gave after the learned potential's quench.", "known_error": "It was 4% from the measured density (root mean square) in 45 oxide glasses and dense films.", "g_per_cm3": 7.17}, "thermal_conductivity": {"method": "Calculated by the harmonic theory of Allen and Feldman, in r²SCAN+rVV10 without spin, by our plane-wave PAW DFT code. That relaxed the cell's atoms again at its volume, to 0.003 eV/Å, and found its force constants by perturbation theory, at 500 eV and Γ. They were interpolated to 4×4×4 wavevectors, with the long-ranged forces of the Born charges. A mode's diffusivity sums its couplings to the others by the heat flux, and we gave that sum's delta function a Gaussian's standard deviation of 1.2 meV, which is four spacings of the lower half of the modes. The modes have Bose–Einstein statistics, and the structure is frozen at every temperature. Anharmonicity, the long free paths of sound waves, any electrons' heat and a film's interfaces are left out.", "known_error": "It usually reads low, and it failed its check on films. For about 55 bulk oxide glasses at room temperature, it gave a median 0.8 of the measured value, and 0.65 to 1.1 for eight in ten. About a quarter of those were measured as diffusivities, which we multiplied by our own heat capacities. For 19 oxide and nitride films the median was 0.8 too, but that range was 0.5 to 1.6, and it predicted the changes between one laboratory's films no better than assuming none. In–Zn and In–Ga–Zn oxides read 0.45 to 0.75, and no oxide of Hf or Zr could be checked. Other temperatures are nearly unchecked, and the cold values can be much lower still, as Si₃N₄'s was at 100 K.", "at_300_k_w_per_m_k": 0.913, "along_x_y_and_z_at_300_k_w_per_m_k": [0.877, 0.973, 0.89], "by_temperature_w_per_m_k": {"100 K": 0.434, "150 K": 0.614, "200 K": 0.749, "250 K": 0.845, "300 K": 0.913, "400 K": 0.998, "500 K": 1.05, "600 K": 1.07}}, "dielectric_response": {"method": "Perturbation theory in r²SCAN+rVV10 by our DFT code, on a shifted 2×2×2 mesh, with the ions' part from the harmonic modes at Γ. One soft mode can dominate that part in a cell.", "known_error": "These weren't themselves checked against measurements. In 356 oxide cells both constants were a median 2% above those of a method in VASP, whose static constant erred by about 25% against measured oxides. That one was 1.6 to 1.8 times too high for five of nine films with much La or Zr, and only 0.4 to 0.6 of the four highest measured constants, those of Nb₂O₅, SrTa₂O₆, LaLuO₃ and a bismuth borate.", "electronic_dielectric_constant": 4.6, "static_dielectric_constant": 25.1, "mean_born_charges_e": {"Hf": 5.02, "O": -2.55, "Zr": 5.17}}, "notes_on_the_results": {"remarks": ["1 of the 6 melts showed Bragg peaks at first, and ended amorphous only when cooled again, faster."]}, "run_times": ["r²SCAN+rVV10 relaxation, perturbation theory with a field and Allen–Feldman sums in our DFT code (99 atoms): 663 s on 16 vCPUs (AMD EPYC)."]}